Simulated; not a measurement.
{"series": "Ions by the loss of X from Mg(OEt)X, in the gas", "what_changes": "the ligand X", "about": "These values are gathered from the members' own records, and the series may have further members that aren't given here. A pair of members is compared in the methods that have both. The methods disagree on it if two put it in opposite orders, each by more than any stated margin, and it's otherwise too close to tell if one is within that margin. Signs are counted likewise. A percentage is null where the mean size is within the margin. Agreement between methods doesn't show that they're right.", "quantities": [{"quantity": "the threshold at 0 K of dissociative attachment, with the electron on what is lost, in eV", "methods_and_checks": ["A threshold is the least energy that an electron has to bring for the parts at rest, with no barrier or resonance calculated, and a negative one means that the step gives out energy. Single points in PySCF, in a triple-zeta basis with diffuse functions (quadruple zeta for CCSD(T)), on ωB97X-D3(BJ) structures, with a shared spin–orbit shift and, unless the value is vertical, zero-point energy. A member may never have been made. Each ion has the lowest form that any start reached. Other isomers weren't searched for, and may lie lower. Thresholds of attachment aren't checked against measurements."], "members": [{"member": "e⁻ + MgH(OEt) → Mg(OEt) + H⁻ (X = H)", "ωB97M-V": 2.33, "PBE0-D3(BJ)": 2.2, "r²SCAN-D4": 2.15, "B2GP-PLYP-D3(BJ)": 2.35, "CCSD(T)": 2.25}, {"member": "e⁻ + MgCl(OEt) → Mg(OEt) + Cl⁻ (X = Cl)", "ωB97M-V": 1.29, "PBE0-D3(BJ)": 1.13, "r²SCAN-D4": 1.15, "B2GP-PLYP-D3(BJ)": 1.21, "CCSD(T)": 1.27}, {"member": "e⁻ + Mg(OH)(OEt) → Mg(OEt) + OH⁻ (X = OH, hydroxo)", "ωB97M-V": 2.98, "PBE0-D3(BJ)": 2.8, "r²SCAN-D4": 2.82, "B2GP-PLYP-D3(BJ)": 2.86, "CCSD(T)": 2.93}, {"member": "e⁻ + Mg(OEt)2 → Mg(OEt) + OEt⁻ (X = OEt, ethoxo)", "ωB97M-V": 2.48, "PBE0-D3(BJ)": 2.25, "r²SCAN-D4": 2.23, "B2GP-PLYP-D3(BJ)": 2.41, "CCSD(T)": 2.5}], "agreement": {"margin": 0.05, "all methods": {"on_each_member's_sign": {"agree": 4, "disagree": 0}, "on_each_pair's_order": {"agree": 5, "disagree": 0, "too_close_to_tell": 1}}, "PBE0-D3(BJ) against ωB97M-V": {"on_each_member's_sign": {"agree": 4, "disagree": 0}, "on_each_pair's_order": {"agree": 5, "disagree": 0, "too_close_to_tell": 1}, "mean_difference": -0.175, "mean_absolute_difference_as_percent_of_the_mean_size": 7.7, "mean_absolute_difference_in_changes_between_members_as_percent_of_their_mean_size": 6.1}, "r²SCAN-D4 against ωB97M-V": {"on_each_member's_sign": {"agree": 4, "disagree": 0}, "on_each_pair's_order": {"agree": 6, "disagree": 0}, "mean_difference": -0.183, "mean_absolute_difference_as_percent_of_the_mean_size": 8.0, "mean_absolute_difference_in_changes_between_members_as_percent_of_their_mean_size": 6.7}, "B2GP-PLYP-D3(BJ) against ωB97M-V": {"on_each_member's_sign": {"agree": 4, "disagree": 0}, "on_each_pair's_order": {"agree": 6, "disagree": 0}, "mean_difference": -0.0625, "mean_absolute_difference_as_percent_of_the_mean_size": 3.2, "mean_absolute_difference_in_changes_between_members_as_percent_of_their_mean_size": 8.2}, "CCSD(T) against ωB97M-V": {"on_each_member's_sign": {"agree": 4, "disagree": 0}, "on_each_pair's_order": {"agree": 6, "disagree": 0}, "mean_difference": -0.0325, "mean_absolute_difference_as_percent_of_the_mean_size": 1.9, "mean_absolute_difference_in_changes_between_members_as_percent_of_their_mean_size": 6.3}}}, {"quantity": "the threshold at 0 K of dissociative ionisation, in eV", "methods_and_checks": ["A threshold is the least energy that an electron has to bring for the parts at rest, with no barrier or resonance calculated, and a negative one means that the step gives out energy. Single points in PySCF, in a triple-zeta basis with diffuse functions (quadruple zeta for CCSD(T)), on ωB97X-D3(BJ) structures, with a shared spin–orbit shift and, unless the value is vertical, zero-point energy. A member may never have been made. Each ion has the lowest form that any start reached. Other isomers weren't searched for, and may lie lower. The check that follows covers only the members that are marked as within it. On 16 measured thresholds of dissociative ionisation (of halomethanes, three hydrides and three carbonyls), ωB97M-V is off by a mean of 0.25 eV (2.1%), which passes the limit of 3% that was set beforehand, as do its trends."], "members": [{"member": "e⁻ + MgH(OEt) → Mg(OEt)⁺ + H + 2 e⁻ (X = H)", "ωB97M-V": 10.27, "PBE0-D3(BJ)": 10.14, "r²SCAN-D4": 10.16, "B2GP-PLYP-D3(BJ)": 10.17, "CCSD(T)": 10.26}, {"member": "e⁻ + MgCl(OEt) → Mg(OEt)⁺ + Cl + 2 e⁻ (X = Cl)", "ωB97M-V": 12.06, "PBE0-D3(BJ)": 12.02, "r²SCAN-D4": 12.06, "B2GP-PLYP-D3(BJ)": 12.03, "CCSD(T)": 12.08}, {"member": "e⁻ + Mg(OH)(OEt) → Mg(OEt)⁺ + OH + 2 e⁻ (X = OH, hydroxo)", "ωB97M-V": 11.87, "PBE0-D3(BJ)": 11.74, "r²SCAN-D4": 11.77, "B2GP-PLYP-D3(BJ)": 11.91, "CCSD(T)": 11.99}, {"member": "e⁻ + Mg(OEt)2 → Mg(OEt)⁺ + OEt + 2 e⁻ (X = OEt, ethoxo)", "note": "OEt keeps 1 imaginary mode, of up to 64i cm⁻¹, which pushing the atoms that way didn't remove.", "ωB97M-V": 11.21, "PBE0-D3(BJ)": 11.07, "r²SCAN-D4": 11.06, "B2GP-PLYP-D3(BJ)": 11.33, "CCSD(T)": 11.44}], "agreement": {"margin": 0.05, "all methods": {"on_each_member's_sign": {"agree": 4, "disagree": 0}, "on_each_pair's_order": {"agree": 6, "disagree": 0}}, "PBE0-D3(BJ) against ωB97M-V": {"on_each_member's_sign": {"agree": 4, "disagree": 0}, "on_each_pair's_order": {"agree": 6, "disagree": 0}, "mean_difference": -0.11, "mean_absolute_difference_as_percent_of_the_mean_size": 1.0, "mean_absolute_difference_in_changes_between_members_as_percent_of_their_mean_size": 5.0}, "r²SCAN-D4 against ωB97M-V": {"on_each_member's_sign": {"agree": 4, "disagree": 0}, "on_each_pair's_order": {"agree": 6, "disagree": 0}, "mean_difference": -0.09, "mean_absolute_difference_as_percent_of_the_mean_size": 0.8, "mean_absolute_difference_in_changes_between_members_as_percent_of_their_mean_size": 7.6}, "B2GP-PLYP-D3(BJ) against ωB97M-V": {"on_each_member's_sign": {"agree": 4, "disagree": 0}, "on_each_pair's_order": {"agree": 6, "disagree": 0}, "mean_difference": 0.0075, "mean_absolute_difference_as_percent_of_the_mean_size": 0.6, "mean_absolute_difference_in_changes_between_members_as_percent_of_their_mean_size": 12.1}, "CCSD(T) against ωB97M-V": {"on_each_member's_sign": {"agree": 4, "disagree": 0}, "on_each_pair's_order": {"agree": 6, "disagree": 0}, "mean_difference": 0.09, "mean_absolute_difference_as_percent_of_the_mean_size": 0.8, "mean_absolute_difference_in_changes_between_members_as_percent_of_their_mean_size": 13.6}}}, {"quantity": "the threshold at 0 K of dissociative attachment, with the electron on what remains, in eV", "methods_and_checks": ["A threshold is the least energy that an electron has to bring for the parts at rest, with no barrier or resonance calculated, and a negative one means that the step gives out energy. Single points in PySCF, in a triple-zeta basis with diffuse functions (quadruple zeta for CCSD(T)), on ωB97X-D3(BJ) structures, with a shared spin–orbit shift and, unless the value is vertical, zero-point energy. A member may never have been made. Each ion has the lowest form that any start reached. Other isomers weren't searched for, and may lie lower. Thresholds of attachment aren't checked against measurements."], "members": [{"member": "e⁻ + MgH(OEt) → Mg(OEt)⁻ + H (X = H)", "ωB97M-V": 1.81, "PBE0-D3(BJ)": 1.6, "r²SCAN-D4": 1.72, "B2GP-PLYP-D3(BJ)": 1.74, "CCSD(T)": 1.73}, {"member": "e⁻ + MgCl(OEt) → Mg(OEt)⁻ + Cl (X = Cl)", "ωB97M-V": 3.6, "PBE0-D3(BJ)": 3.47, "r²SCAN-D4": 3.62, "B2GP-PLYP-D3(BJ)": 3.6, "CCSD(T)": 3.56}, {"member": "e⁻ + Mg(OH)(OEt) → Mg(OEt)⁻ + OH (X = OH, hydroxo)", "ωB97M-V": 3.4, "PBE0-D3(BJ)": 3.19, "r²SCAN-D4": 3.33, "B2GP-PLYP-D3(BJ)": 3.48, "CCSD(T)": 3.47}, {"member": "e⁻ + Mg(OEt)2 → Mg(OEt)⁻ + OEt (X = OEt, ethoxo)", "note": "OEt keeps 1 imaginary mode, of up to 64i cm⁻¹, which pushing the atoms that way didn't remove.", "ωB97M-V": 2.74, "PBE0-D3(BJ)": 2.53, "r²SCAN-D4": 2.62, "B2GP-PLYP-D3(BJ)": 2.9, "CCSD(T)": 2.91}], "agreement": {"margin": 0.05, "all methods": {"on_each_member's_sign": {"agree": 4, "disagree": 0}, "on_each_pair's_order": {"agree": 6, "disagree": 0}}, "PBE0-D3(BJ) against ωB97M-V": {"on_each_member's_sign": {"agree": 4, "disagree": 0}, "on_each_pair's_order": {"agree": 6, "disagree": 0}, "mean_difference": -0.19, "mean_absolute_difference_as_percent_of_the_mean_size": 6.6, "mean_absolute_difference_in_changes_between_members_as_percent_of_their_mean_size": 4.0}, "r²SCAN-D4 against ωB97M-V": {"on_each_member's_sign": {"agree": 4, "disagree": 0}, "on_each_pair's_order": {"agree": 6, "disagree": 0}, "mean_difference": -0.065, "mean_absolute_difference_as_percent_of_the_mean_size": 2.6, "mean_absolute_difference_in_changes_between_members_as_percent_of_their_mean_size": 7.3}, "B2GP-PLYP-D3(BJ) against ωB97M-V": {"on_each_member's_sign": {"agree": 4, "disagree": 0}, "on_each_pair's_order": {"agree": 6, "disagree": 0}, "mean_difference": 0.0425, "mean_absolute_difference_as_percent_of_the_mean_size": 2.7, "mean_absolute_difference_in_changes_between_members_as_percent_of_their_mean_size": 12.8}, "CCSD(T) against ωB97M-V": {"on_each_member's_sign": {"agree": 4, "disagree": 0}, "on_each_pair's_order": {"agree": 6, "disagree": 0}, "mean_difference": 0.03, "mean_absolute_difference_as_percent_of_the_mean_size": 3.1, "mean_absolute_difference_in_changes_between_members_as_percent_of_their_mean_size": 14.3}}}]}